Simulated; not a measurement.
{"formula": "Y3HfN4", "space_group": "Cmmm", "property": "surface energy and work function", "of": {"face": "(1 1 0)", "termination": "half a plane of Y, with 2 N at 1.46 Å beneath it as cut"}, "method": {"name": "r²SCAN on a slab", "program": "dft", "known_error": "In our r²SCAN tests, work functions were 0.2 eV too low on average and up to 0.7 (37 faces of 16 crystals), and five elements' mean surface energies within 21% of measurement; compounds' are untested."}, "notes": ["The surface stress is rough: in our test on one face of a metal, it went from 0.8 to 1.9 N/m with the mesh and the thickness.", "The cut leaves half of one plane on each side, and a face that ends in a whole plane can have very different values.", "The slab is bare and stoichiometric. A learned potential (PET-OMat) chose its cut and starting positions, from which r²SCAN relaxed it. A reconstruction may have been missed, and no other thickness was tried.", "The values leave out spin–orbit coupling."], "values": {"surface_energy_J_per_m2": 2.25, "work_function_eV": 3.34, "tensile_surface_stress_averaged_over_directions_N_per_m": 0.3, "outer_atoms_move_out_from_slab_middle_A": {"Y": -0.17}}, "structure": {"cell": {"a": 6.789, "b": 9.559, "c": 3.375}, "sites": [["Y", "2a", 0, 0, 0], ["Y", "4f", 0.25, 0.25, 0.5], ["Hf", "2b", 0.5, 0, 0], ["N", "4h", 0.2673, 0, 0.5], ["N", "4i", 0, 0.2606, 0]], "relaxed_in": "r²SCAN", "starting_structure": "a calculated one from the Alexandria database", "slab": {"atoms": 48, "thickness_A": 16.6, "surface_cell": {"a": 5.86, "b": 6.75, "gamma": 90.0}}}, "ground_state": {"method": "r²SCAN", "program": "dft", "energy_above_hull_meV_per_atom": 10, "magnetic_order": "none"}, "notes_on_the_results": {"notes": ["The cut breaks 35.4 Y–Y (3.38 to 3.39 Å), 30.3 Y–N (2.39 to 2.49 Å) and 15.2 Y–Hf (3.38 to 3.39 Å) bonds per nm², for the two new faces together."]}, "run_times": {"this_property": ["The learned potential PET-OMat, first guess at the structure, which DFT may not use (8 atoms): 11 s on 4 vCPUs (AMD EPYC).", "The learned potential PET-OMat, screening and relaxations of candidate slabs, 3 runs (at most 112 atoms): from 27 s (1 face) to 1.7 min (13 faces) on 16 vCPUs, summing to 3.1 min.", "r²SCAN relaxation in a fixed cell (24 atoms, 66 k-points, cell with vacuum, 5 steps): 18 s on 16 vCPUs (AMD EPYC).", "r²SCAN relaxation in a fixed cell (40 atoms, 36 k-points, cell with vacuum, 5 steps): 4 s on one H100 GPU.", "r²SCAN single point, 3 runs: from 40 s to 3.3 min (both of those: 8 atoms, 1,792 k-points) on 4 vCPUs, summing to 5.2 min.", "r²SCAN single point (40 atoms, 64 k-points, cell with vacuum): 35 s on 16 vCPUs (AMD EPYC).", "r²SCAN relaxation in a fixed cell (48 atoms, 42 k-points, cell with vacuum, 6 steps): 57 s on 16 vCPUs (AMD EPYC).", "r²SCAN single point, 2 runs: 18 s (16 atoms, 960 k-points) and 64 s (48 atoms, 80 k-points, cell with vacuum) on 16 vCPUs (AMD EPYC).", "Together these used 2.0 vCPU-hours and 4 s of an H100.", "These runs were for 3 cuts of its faces together."]}}